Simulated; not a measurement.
{"formula": "YTiGe3", "space_group": "P6_3/mmc", "property": "Bader charges", "method": {"name": "r²SCAN, with Bader's analysis of the density", "program": "our DFT code", "known_error": "In our tests on over 100 crystals, our DFT code's and VASP's mean charges of an element differed by 0.01 e in the median, and by about 0.3 e at most, in perchlorates, where our DFT code's match a calculation with all the electrons."}, "notes": ["A Bader charge is not an oxidation state: in a salt it's usually smaller, and in an alloy it also counts how the atoms share the space.", "Our own script averages the atoms' charges, and gives any maximum of the density on a bond between two like atoms of a non-metal or metalloid to those atoms.", "Electrons between the atoms, as in an electride, count as an atom's unless the density has a maximum there."], "structure": {"cell": {"a": 6.188, "c": 5.813}, "sites": [["Y", "2c", "1/3", "2/3", 0.25], ["Ti", "2a", 0, 0, 0], ["Ge", "6h", 0.8017, 0.6034, 0.25]], "relaxed_in": "r²SCAN", "starting_structure": "a calculated one from the Alexandria database"}, "values": {"mean_charges_e": {"Y": 1.74, "Ti": 1.18, "Ge": -0.97}, "mean_basin_volumes_Å3": {"Y": 16.1, "Ti": 10.9, "Ge": 23.1}}, "ground_state": {"method": "r²SCAN", "program": "our DFT code", "energy_above_hull_meV_per_atom": 34, "magnetic_order": "none"}, "run_times": {"this_property": ["Our DFT code, r²SCAN single point with Bader charges (10 atoms, 576 k-points): 27 s on 4 vCPUs (AMD EPYC)."]}}